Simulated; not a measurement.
{"formula": "MgIr2Ge", "space_group": "Fm-3m", "property": "relaxed structure and formation energy", "method": {"name": "r²SCAN", "program": "our DFT code", "known_error": "On alloys and other crystals with few anions or none in our tests, it missed measured formation enthalpies by 0.05 eV per atom and volumes by 1.5% on average. Its competing phases and elements may have used any of our builds. Put on one zero, their energies agreed within 0.13 meV per atom in nine of ten, but about one magnetic run in fifty ended in another state."}, "notes": ["A learned potential took the relaxation's first steps, and DFT finished it. No distortion of lower symmetry was looked for, except any that an order of spins or orbitals brings, so the crystal may be unstable against one.", "The values with spin–orbit coupling rest on a further run, with no atom moved. All the others leave it out. In our tests on six compounds, our DFT code and VASP differed by 0.01 eV per atom on average in the coupling's effect on the formation energy.", "The hull is built from a list of measured and predicted phases of these elements, in the same method. Most of those were relaxed by a learned potential and then loosely by DFT, which in a few left the potential's cell as it was.", "In our tests the cohesive energies of 22 transition metals missed by 0.4 eV per atom on average, and a compound carries its elements' errors in proportion.", "The states at the Fermi level are averaged over about 0.1 eV.", "The formation energy is relative to hcp Mg, fcc Ir and diamond Ge.", "Our list of phases has no other structure of this formula, so none was compared.", "The relaxed crystal is itself among the listed phases, one from the Materials Project."], "structure": {"cell": {"a": 6.087}, "sites": [["Mg", "4a", 0, 0, 0], ["Ir", "8c", 0.25, 0.25, 0.25], ["Ge", "4b", 0.5, 0.5, 0.5]], "relaxed_in": "r²SCAN", "before_relaxation": {"source": "a calculated one from the Open Quantum Materials Database", "space_group": "Fm-3m", "cell": {"a": 6.145}, "sites": [["Mg", "4a", 0, 0, 0], ["Ir", "8c", 0.25, 0.25, 0.25], ["Ge", "4b", 0.5, 0.5, 0.5]]}}, "values": {"formation_energy_eV_per_atom": -0.349, "energy_above_hull_meV_per_atom": 80, "cohesive_energy_eV_per_atom": 5.31, "band_gap_eV": 0.0, "states_at_fermi_level_per_eV_per_atom": 0.26, "unenhanced_sommerfeld_coefficient_mJ_per_K2_per_mol_of_atoms": 0.61, "density_g_per_cm3": 14.17, "volume_Å3_per_atom": 14.1, "magnetic_order": "none", "formation_energy_with_spin_orbit_eV_per_atom": -0.321, "band_gap_with_spin_orbit_eV": 0.0, "states_at_fermi_level_with_spin_orbit_per_eV_per_atom": 0.32, "dimensions_of_bonding": 3, "is_polar": false, "nearest_neighbours_Å": {"Ir–Ge": 2.64, "Mg–Ir": 2.64}, "neighbours": {"Mg": "8 Ir at 2.64 Å and 6 Ge at 3.04 Å", "Ir": "4 Mg at 2.64 Å, 4 Ge at 2.64 Å and 6 Ir at 3.04 Å", "Ge": "8 Ir at 2.64 Å and 6 Mg at 3.04 Å"}, "lowest_mixture_of_other_formulas": [{"formula": "Mg4Ir7Ge6", "space_group": "Im-3m", "share_of_atoms": 0.654, "formation_energy_eV_per_atom": -0.48, "structure_is_from": "Alexandria"}, {"formula": "MgIr3", "space_group": "Imm2", "share_of_atoms": 0.231, "formation_energy_eV_per_atom": -0.28, "structure_is_by_analogy": true}, {"formula": "Mg2Ir3Ge", "space_group": "P-3m1", "share_of_atoms": 0.115, "formation_energy_eV_per_atom": -0.44, "structure_is_from": "our own calculations"}], "energy_above_that_mixture_meV_per_atom": 80}, "notes_on_the_results": {"notes": ["No lower state came from starting with parallel spins.", "It has no gap, as the valence and conduction bands overlap, by at least 0.36 eV.", "With spin–orbit coupling it has no gap, as the valence and conduction bands overlap by at least 0.39 eV. Without it there is none, as they overlap by at least 0.36 eV. The two overlaps come from different k-points, so a change in them needn't all be the coupling's."]}, "run_times": {"relaxation_and_ground_state": ["The learned potential PET-MAD, first guess at the structure, which DFT may not use (4 atoms): 8 s on 4 vCPUs (AMD EPYC).", "Our DFT code, r²SCAN single point, 4 runs (4 atoms): from 6 s (6×6×6 k-mesh, spin-polarised) to 8 s (8×8×8 k-mesh, spin-polarised, light settings) on 4 vCPUs (Intel Xeon), summing to 27 s.", "Our DFT code, r²SCAN relaxation, 2 runs (4 atoms): 10 s (9×9×9 k-mesh, 5 steps) and 14 s (16×16×16 k-mesh, 4 steps) on 4 vCPUs (Intel Xeon).", "Our DFT code, r²SCAN single point with band energies, 3 runs (4 atoms, 9×9×9 k-mesh): from 9 s (bands at 132 k-points) to 11 s (bands at 26 k-points) on 4 vCPUs (Intel Xeon), summing to 29 s.", "Our DFT code, r²SCAN single point with density of states (4 atoms, 14×14×14 k-mesh): 11 s on 4 vCPUs (Intel Xeon).", "Our DFT code, r²SCAN+SOC single point with density of states (4 atoms, 14×14×14 k-mesh): 14 s on 16 vCPUs (Intel Xeon).", "Our DFT code, r²SCAN+SOC single point with band energies (4 atoms, 14×14×14 k-mesh, bands at 9 k-points): 28 s on 4 vCPUs (Intel Xeon).", "Together these used 12 vCPU-minutes."]}}